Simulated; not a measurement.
{"formula": "CaRh2In2", "space_group": "P4/mbm", "property": "relaxed structure and formation energy", "method": {"name": "r²SCAN", "program": "dft", "known_error": "On alloys and other crystals with few anions or none in our tests, it missed measured formation enthalpies by 0.05 eV per atom and volumes by 1.5% on average. Its competing phases and elements may have used any of our builds. Put on one zero, their energies agreed within 0.13 meV per atom in nine of ten, but about one magnetic run in fifty ended in another state."}, "notes": ["A learned potential took the relaxation's first steps, and DFT finished it. No distortion of lower symmetry was looked for, except any that an order of spins or orbitals brings, so the crystal may be unstable against one.", "The hull is built from a list of measured and predicted phases of these elements, in the same method. Most of those were relaxed by a learned potential and then loosely by DFT, which in a few left the potential's cell as it was.", "In our tests the cohesive energies of 22 transition metals missed by 0.4 eV per atom on average, and a compound carries its elements' errors in proportion.", "The states at the Fermi level are averaged over about 0.1 eV.", "The formation energy is relative to fcc Ca, fcc Rh and tetragonal In."], "structure": {"cell": {"a": 7.866, "c": 3.077}, "sites": [["Ca", "2a", 0, 0, 0], ["Rh", "4h", 0.1656, 0.6656, 0.5], ["In", "4g", 0.3682, 0.8682, 0]], "relaxed_in": "r²SCAN", "before_relaxation": {"source": "a calculated one from the Alexandria database", "space_group": "P4/mbm", "cell": {"a": 7.931, "c": 3.107}, "sites": [["Ca", "2a", 0, 0, 0], ["Rh", "4h", 0.1663, 0.6663, 0.5], ["In", "4g", 0.3685, 0.8685, 0]]}}, "values": {"formation_energy_eV_per_atom": -0.522, "energy_above_hull_meV_per_atom": 63, "cohesive_energy_eV_per_atom": 4.07, "band_gap_eV": 0.0, "states_at_fermi_level_per_eV_per_atom": 0.34, "unenhanced_sommerfeld_coefficient_mJ_per_K2_per_mol_of_atoms": 0.8, "density_g_per_cm3": 8.29, "volume_Å3_per_atom": 19.04, "magnetic_order": "none", "dimensions_of_bonding": 3, "is_polar": false, "nearest_neighbours_Å": {"Rh–In": 2.73, "Ca–In": 3.08}, "neighbours": {"Ca": "4 In at 3.08 Å, 2 Ca at 3.08 Å and 8 Rh at 3.31 Å", "Rh": "6 In (2 at 2.73 and 4 at 2.81 Å), 2 Rh at 3.08 Å and 4 Ca at 3.31 Å", "In": "6 Rh (2 at 2.73 and 4 at 2.81 Å), 3 In (1 at 2.93 and 2 at 3.08 Å) and 2 Ca at 3.08 Å"}, "lowest_mixture_of_other_formulas": [{"formula": "CaRh6In5", "space_group": "Cmmm", "share_of_atoms": 0.48, "formation_energy_eV_per_atom": -0.546, "structure_is_from": "Alexandria"}, {"formula": "CaRhIn", "space_group": "Pnma", "share_of_atoms": 0.36, "formation_energy_eV_per_atom": -0.614, "structure_is_from": "the Materials Project"}, {"formula": "CaRhIn2", "space_group": "Pnma", "share_of_atoms": 0.16, "formation_energy_eV_per_atom": -0.633, "structure_is_from": "the Materials Project"}], "energy_above_that_mixture_meV_per_atom": 63}, "notes_on_the_results": {"notes": ["Another structure of this formula, one from Alexandria in space group P4/mbm too but with its atoms arranged differently, lies 51 meV per atom below the crystal. That structure has a formation energy of −0.573 eV per atom and 19.0 Å³ per atom, and is listed with 10 atoms in its primitive cell. On its own mesh of k-points, that structure's gap is zero in r²SCAN.", "No lower state came from starting with parallel spins."]}, "run_times": {"relaxation_and_ground_state": ["The learned potential PET-MAD, first guess at the structure, which DFT may not use (10 atoms): 13 s on 4 vCPUs (Intel Xeon).", "r²SCAN single point, 5 runs (10 atoms): from 15 s (192 k-points, light settings) to 26 s (192 k-points, spin-polarised, light settings) on 4 vCPUs (Intel Xeon), summing to 1.7 min.", "r²SCAN relaxation (10 atoms, 192 k-points, 4 steps): 16 s on 4 vCPUs (Intel Xeon).", "r²SCAN single point with band energies (10 atoms, 224 k-points, bands at 138 k-points): 11 s on 16 vCPUs (Intel Xeon).", "Together these used 12 vCPU-minutes."]}}